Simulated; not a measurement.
{"formula": "CaMn3(P2O7)2", "space_group": "P2_1/c", "property": "electric field gradients and quadrupole couplings", "method": {"name": "r²SCAN+U (U = 1.7 eV on Mn)", "program": "dft", "known_error": "In our tests on 74 crystals, none a known magnet or with a U, 83 quadrupole couplings lay typically 10% from the measured ones, but small ones can be far off, and in four salts with nearly degenerate d orbitals Fe's Mössbauer splittings were mostly 1.6 to 3 times too large."}, "notes": ["The gradients are for atoms at rest. Vzz is the tensor's principal value of largest size. A coupling is the size of eQVzz/h, for the isotope's tabulated quadrupole moment Q (Stone, IAEA, INDC(NDS)-0833, 2021). A site's number counts its element's sites in the structure's order.", "The gradients are those of the magnetic state, whose order, uneven filling of the orbitals or slight distortion can give a site a gradient or an asymmetry that the structure's symmetry forbids. Where it makes a site's atoms differ, the largest is given. An NQR line leaves out the hyperfine field of that order, which would split it.", "The remaining notes are on the crystal's structure and ground state.", "In our tests on oxides of divalent Mn or Ni, the gap in r²SCAN with a U was mostly too narrow, by up to 1.8 eV.", "r²SCAN+U can choose the wrong magnetic order, or give one to a crystal that really has none."], "caution": "The crystal's structure or ground state is in some doubt; see the notes after the results.", "structure": {"cell": {"a": 7.589, "b": 7.719, "c": 9.598, "beta": 111.56}, "sites": [["Ca", "2a", 0, 0, 0], ["Mn", "2b", 0.5, 0, 0], ["Mn", "4e", 0.3071, 0.1198, 0.4682], ["P", "4e", 0.1002, 0.0705, 0.706], ["P", "4e", 0.3707, 0.7054, 0.1898], ["O", "4e", 0.097, 0.5297, 0.799], ["O", "4e", 0.119, 0.1992, 0.5934], ["O", "4e", 0.1735, 0.6142, 0.1724], ["O", "4e", 0.2257, 0.1188, 0.8685], ["O", "4e", 0.3149, 0.6246, 0.6062], ["O", "4e", 0.4655, 0.5845, 0.113], ["O", "4e", 0.4802, 0.7173, 0.3573]], "relaxed_in": "r²SCAN+U (U = 1.7 eV on Mn)", "starting_structure": "a calculated one from the Materials Project"}, "values": {"sites": {"Ca": {"Vzz_1e21_V_per_m2": -2.57, "asymmetry": 0.61, "isotope": "43Ca", "quadrupole_coupling_size_MHz": 2.53, "highest_NQR_line_MHz": 0.521}, "Mn1": {"Vzz_1e21_V_per_m2": 3.46, "asymmetry": 0.8, "Vzz_axis": "at 89° to its shortest bond (to O)", "isotope": "55Mn", "quadrupole_coupling_size_MHz": 27.6, "highest_NQR_line_MHz": 7.54}, "Mn2": {"Vzz_1e21_V_per_m2": 1.9, "asymmetry": 0.7, "Vzz_axis": "at 86° to its shortest bond (to O)", "isotope": "55Mn", "quadrupole_coupling_size_MHz": 15.2, "highest_NQR_line_MHz": 4.21}, "P1": {"Vzz_1e21_V_per_m2": 5.95, "asymmetry": 0.54}, "P2": {"Vzz_1e21_V_per_m2": 6.27, "asymmetry": 0.25}, "O1": {"Vzz_1e21_V_per_m2": 8.1, "asymmetry": 0.38, "isotope": "17O", "quadrupole_coupling_size_MHz": 5.01, "highest_NQR_line_MHz": 1.46}, "O2": {"Vzz_1e21_V_per_m2": 8.46, "asymmetry": 0.58, "isotope": "17O", "quadrupole_coupling_size_MHz": 5.24, "highest_NQR_line_MHz": 1.49}, "O3": {"Vzz_1e21_V_per_m2": 13.6, "asymmetry": 0.35, "isotope": "17O", "quadrupole_coupling_size_MHz": 8.44, "highest_NQR_line_MHz": 2.48}, "O4": {"Vzz_1e21_V_per_m2": 8.24, "asymmetry": 0.26, "isotope": "17O", "quadrupole_coupling_size_MHz": 5.1, "highest_NQR_line_MHz": 1.51}, "O5": {"Vzz_1e21_V_per_m2": 8.56, "asymmetry": 0.6, "isotope": "17O", "quadrupole_coupling_size_MHz": 5.3, "highest_NQR_line_MHz": 1.5}, "O6": {"Vzz_1e21_V_per_m2": 8.47, "asymmetry": 0.76, "isotope": "17O", "quadrupole_coupling_size_MHz": 5.24, "highest_NQR_line_MHz": 1.44}, "O7": {"Vzz_1e21_V_per_m2": 9.36, "asymmetry": 0.52, "isotope": "17O", "quadrupole_coupling_size_MHz": 5.79, "highest_NQR_line_MHz": 1.66}}}, "ground_state": {"method": "r²SCAN+U", "program": "dft", "energy_above_hull_meV_per_atom": 10, "magnetic_order": "ferrimagnetic", "kind_of_order_is_decided_in_this_method": false}, "notes_on_the_results": {"notes": ["By Löwdin's projections, Mn1's d orbitals hold 5.20 electrons, and dxy + dx²−y² − (dxz + dyz)/2 − dz² is +0.02, with z along the axis of Vzz; Mn2's d orbitals hold 5.19 electrons, and dxy + dx²−y² − (dxz + dyz)/2 − dz² is +0.01, with z along the axis of Vzz. These counts move charge from anions to cations, so they compare only between sites with like neighbours, and to about 0.03 electron. A positive imbalance makes Vzz more positive, but uneven p orbitals, which aren't counted, often outweigh it.", "The remaining notes are on the crystal's structure and ground state.", "The magnetic order is undecided, since the lowest states are too close to rank with confidence.", "The gap depends on the order: in r²SCAN+U and on the same k-points, another state, with opposed spins and no net moment, has a gap that is 0.08 eV wider."]}, "run_times": {"this_property": ["r²SCAN+U single point with electric field gradients (44 atoms, 72 k-points, spin-polarised): 69 s on 16 vCPUs (AMD EPYC).", "r²SCAN+U single point (44 atoms, 72 k-points, spin-polarised): 1.8 min on 16 vCPUs (AMD EPYC).", "Together these used 46 vCPU-minutes."]}}